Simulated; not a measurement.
{"formula": "CaNpS3", "space_group": "Pnma", "property": "orbital make-up of the electronic states", "method": {"name": "r²SCAN, with Löwdin's projections of the states", "program": "our DFT code", "known_error": "In our tests on 61 crystals, our DFT code and VASP agreed within 0.05 eV on a centre and 1 point on a share nine times in ten, but another choice of orbitals often changes a share by 10 to 60% of itself, and typically moves a centre by 0.1 eV, or by 0.3 for an early metal's d and 0.7 for a metal's p."}, "notes": ["Our DFT code projects the states on free atoms' orbitals, made orthogonal by Löwdin's method, and our own script averages over energy, so counts and shares are approximate.", "A shell's centre is the mean energy of the middle 80% of its filled states, over all its element's atoms, and its marks are the means around their 10% and 90% points. Its count includes its share of the bonds, so a formally empty shell has one too.", "Energies are from the valence-band top, and states are counted down to −12 eV, or −17 for Np 6d and S 3p. A shell may have gaps between its marks, so its centre is a mean and needn't be a level. Weight in a distant band can pull a mark far out, and the centre too.", "In reality the 5f states of Np are much changed by spin–orbit coupling and by correlation, which are left out, so their figures are only a rough guide.", "The shares of the highest filled and the lowest empty state are means over any states that are degenerate with them. Those within 0.3 eV can differ, since a flatter band nearby can outweigh that state.", "The rest of the states lies in shells that aren't named, such as most elements' outer s, or in no orbital, as between the atoms. Most metals' empty p shells aren't projected on, so their neighbours' counts and shares take in part of that weight.", "The empty d shell of Ca is projected on for the shares, and not for the counts.", "The d shells of Ca and Np are wide enough to take in part of the neighbours' states, so their weight in the filled states can be too high.", "The remaining notes are on the crystal's structure and ground state.", "A partly filled 5f shell has several states in r²SCAN, and a calculation can end in one that is up to 0.1 eV per atom above the lowest, with another gap and another ranking of the magnetic orders.", "The ground state's moments on neptunium are the spins alone, without the orbital moments that spin–orbit coupling brings. The real moments on neptunium, and their order, may be quite different, or they may vanish.", "r²SCAN puts the filled 5f levels of neptunium too high and the empty ones too low, so the real gap may be much wider than r²SCAN's.", "r²SCAN can choose the wrong magnetic order, or give one to a crystal that really has none."], "caution": "The crystal's structure or ground state is in some doubt; see the notes after the results.", "values": {"filled_shells": {"Np 6d": {"electrons_per_atom": 2.3, "centre_eV": null, "lower_mark_eV": null, "upper_mark_eV": -1.4}, "Np 5f": {"electrons_per_atom": 3.9, "centre_eV": -0.85, "lower_mark_eV": -2.2, "upper_mark_eV": -0.2}, "S 3p": {"electrons_per_atom": 4.7, "centre_eV": -2.12, "lower_mark_eV": -3.6, "upper_mark_eV": -0.7}}, "shares_within_0.3_eV_of_the_valence_band_top_percent": {"Np 5f": 56, "S 3p": 38, "Np 6d": 2, "Ca 3d": 1, "the rest": 2}, "shares_within_0.3_eV_of_the_conduction_band_bottom_percent": {"Np 5f": 88, "S 3p": 5, "Np 6d": 4, "Ca 3d": 1, "the rest": 2}, "shares_of_the_highest_filled_state_percent": {"Np 5f": 59, "S 3p": 35, "Ca 3d": 3, "Np 6d": 2, "the rest": 1}, "shares_of_the_lowest_empty_state_percent": {"Np 5f": 88, "Np 6d": 6, "S 3p": 3, "Ca 3d": 2, "the rest": 2}, "other_spins_edge_below_the_valence_band_top_eV": 0.18, "other_spins_edge_above_the_conduction_band_bottom_eV": 0.84, "top_and_bottom_have_opposite_spins": false}, "structure": {"cell": {"a": 7.521, "b": 4.002, "c": 15.181}, "sites": [["Ca", "4c", 0.1094, 0.25, 0.2149], ["Np", "4c", 0.2632, 0.25, 0.9592], ["S", "4c", 0.0137, 0.25, 0.4042], ["S", "4c", 0.1707, 0.25, 0.7869], ["S", "4c", 0.3735, 0.25, 0.5611]], "relaxed_in": "r²SCAN", "starting_structure": "a calculated one from the Alexandria database"}, "ground_state": {"method": "r²SCAN", "program": "our DFT code", "energy_above_hull_meV_per_atom": 42, "magnetic_order": "ferromagnetic", "kind_of_order_is_decided_in_this_method": false}, "notes_on_the_results": {"notes": ["Part of Np 6d lies far down, among the s bands, which pull its lower mark down to −11.9 eV, and can pull its centre too, which comes out at −4.32 eV, so neither is given as a value.", "The remaining notes are on the crystal's structure and ground state.", "The magnetic order is undecided, since the states that were compared may fill their orbitals differently."]}, "run_times": {"this_property": ["Our DFT code, r²SCAN single point with density of states, 4 runs (20 atoms, 448-point k-mesh for the density of states, spin-polarised): from 3.8 min (84 k-points) to 25 min (180 k-points) on 16 vCPUs, summing to 59 min.", "Of these, the runs added for the analysis of the shells (methods run: r²SCAN) used 6.8 vCPU-hours.", "Of these, the runs added for the analysis of the band edges (methods run: r²SCAN) used 8.8 vCPU-hours.", "A calculation may also rest on runs that weren't added for it."]}}